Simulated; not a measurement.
{"material": "amorphous Hf₅₈La₂₁Ti₂₁ oxide", "nominal_atomic_percent": {"Hf": 20.03, "La": 7.25, "O": 65.46, "Ti": 7.25}, "how_its_cells_were_made": "The learned potential PET-MAD-S 1.6 cooled 6 melts of about 100 atoms (starting temperature 4100 to 4400 K) at 91 to 97 K/ps, with its pressure corrected to DFT's, to 45% of their starting temperature, and then to 300 K in a few ps. VASP, in r²SCAN+rVV10 without spin, then relaxed each glass's atoms and volume at 0 K. Springs kept the hot anions from pairing. So fast a quench leaves more disorder than a real glass has, and the composition may really crystallise or unmix.", "cell": "Number 2 of 6. One cell's values scatter about the glass's.", "atoms_in_the_cell": {"Hf": 20, "La": 6, "O": 65, "Ti": 8}, "structure": {"method": "A learned potential's quench, last relaxed in r²SCAN+rVV10 by our DFT code.", "cubic_cell_side_angstrom": 10.871, "positions_angstrom": {"Hf": [[3.99, 6.73, 1.23], [10.19, 3.84, 10.07], [4.36, 1.01, 4.52], [7.21, 10.58, 5.88], [2.0, 10.0, 6.78], [6.9, 5.37, 8.73], [7.97, 2.31, 7.94], [4.51, 9.93, 0.61], [10.03, 10.5, 1.87], [4.96, 8.48, 8.53], [7.35, 0.87, 0.66], [1.24, 2.48, 7.69], [6.84, 7.62, 6.17], [0.55, 2.18, 4.47], [7.18, 8.61, 2.81], [10.17, 4.26, 2.35], [0.74, 5.48, 6.76], [6.89, 5.56, 1.75], [2.22, 1.06, 2.09], [7.61, 2.32, 3.58]], "La": [[9.07, 8.96, 8.81], [1.32, 7.44, 9.53], [4.73, 1.54, 8.73], [3.2, 4.32, 3.75], [10.3, 8.03, 4.85], [3.53, 8.46, 4.04]], "O": [[6.13, 9.49, 7.19], [7.57, 3.38, 5.46], [5.25, 1.15, 0.42], [7.35, 1.67, 9.68], [8.84, 10.4, 0.19], [6.74, 2.69, 1.72], [4.84, 5.85, 8.48], [4.74, 7.55, 6.34], [1.26, 3.58, 5.89], [4.98, 4.82, 1.78], [0.43, 4.35, 8.37], [10.0, 5.53, 5.46], [2.33, 6.14, 5.53], [2.94, 8.69, 8.05], [9.01, 0.55, 5.14], [6.98, 5.41, 10.71], [3.0, 6.41, 2.9], [6.49, 1.4, 6.83], [7.68, 6.81, 4.39], [1.58, 8.87, 5.14], [2.25, 0.69, 8.33], [6.27, 8.99, 4.58], [9.96, 2.25, 7.24], [8.51, 0.21, 7.72], [2.44, 5.82, 8.05], [6.44, 0.7, 4.26], [4.68, 7.97, 10.51], [0.55, 0.78, 0.88], [8.5, 0.93, 2.36], [0.39, 2.1, 9.58], [9.42, 3.12, 0.87], [8.45, 8.78, 6.24], [0.55, 0.49, 3.29], [7.49, 5.71, 6.67], [3.83, 10.83, 2.77], [4.19, 2.16, 6.29], [8.04, 4.54, 3.09], [8.59, 4.11, 8.9], [5.35, 2.92, 4.1], [9.64, 2.9, 3.89], [1.04, 3.48, 2.9], [5.73, 7.19, 2.31], [5.01, 10.22, 9.48], [6.23, 3.61, 7.85], [8.18, 7.21, 1.59], [10.81, 9.75, 7.03], [6.91, 7.44, 8.41], [6.4, 9.93, 1.47], [0.06, 7.17, 7.53], [4.69, 4.84, 5.78], [9.0, 9.27, 3.27], [10.35, 6.24, 2.85], [3.34, 8.6, 1.63], [3.3, 2.71, 1.61], [0.52, 9.74, 9.62], [2.62, 1.89, 4.01], [9.93, 7.38, 10.2], [10.76, 5.3, 0.51], [2.83, 5.74, 10.71], [4.82, 3.62, 10.18], [0.06, 8.65, 1.55], [3.67, 10.41, 5.67], [2.83, 0.19, 0.2], [1.0, 0.99, 6.14], [2.94, 3.27, 8.5]], "Ti": [[4.98, 2.96, 1.0], [3.55, 4.76, 9.35], [10.02, 7.13, 1.21], [5.63, 3.23, 6.01], [9.98, 0.46, 6.62], [8.29, 5.15, 5.06], [3.74, 6.08, 6.69], [1.26, 0.4, 10.04]]}}, "density": {"method": "The volume that VASP's r²SCAN+rVV10 gave after the learned potential's quench.", "known_error": "It was 4% from the measured density (root mean square) in 45 oxide glasses and dense films.", "g_per_cm3": 7.53}, "thermal_conductivity": {"method": "Calculated by the harmonic theory of Allen and Feldman, in r²SCAN+rVV10 without spin, by our plane-wave PAW DFT code. That relaxed the cell's atoms again at its volume, to 0.003 eV/Å, and found its force constants by perturbation theory, at 500 eV and Γ. They were interpolated to 4×4×4 wavevectors, with the long-ranged forces of the Born charges. A mode's diffusivity sums its couplings to the others by the heat flux, and we gave that sum's delta function a Gaussian's standard deviation of 1.1 meV, which is four spacings of the lower half of the modes. The modes have Bose–Einstein statistics, and the structure is frozen at every temperature. Anharmonicity, the long free paths of sound waves, any electrons' heat and a film's interfaces are left out.", "known_error": "It usually reads low, and it failed its check on films. For about 55 bulk oxide glasses at room temperature, it gave a median 0.8 of the measured value, and 0.65 to 1.1 for eight in ten. About a quarter of those were measured as diffusivities, which we multiplied by our own heat capacities. For 19 oxide and nitride films the median was 0.8 too, but that range was 0.5 to 1.6, and it predicted the changes between one laboratory's films no better than assuming none. In–Zn and In–Ga–Zn oxides read 0.45 to 0.75, and no oxide of Hf or Zr could be checked. Other temperatures are nearly unchecked, and the cold values can be much lower still, as Si₃N₄'s was at 100 K.", "at_300_k_w_per_m_k": 0.792, "along_x_y_and_z_at_300_k_w_per_m_k": [0.762, 0.827, 0.788], "by_temperature_w_per_m_k": {"100 K": 0.376, "150 K": 0.524, "200 K": 0.641, "250 K": 0.728, "300 K": 0.792, "400 K": 0.874, "500 K": 0.92, "600 K": 0.948}}, "dielectric_response": {"method": "Perturbation theory in r²SCAN+rVV10 by our DFT code, on a shifted 2×2×2 mesh, with the ions' part from the harmonic modes at Γ. One soft mode can dominate that part in a cell.", "known_error": "These weren't themselves checked against measurements. In 356 oxide cells both constants were a median 2% above those of a method in VASP, whose static constant erred by about 25% against measured oxides. That one was 1.6 to 1.8 times too high for five of nine films with much La or Zr, and only 0.4 to 0.6 of the four highest measured constants, those of Nb₂O₅, SrTa₂O₆, LaLuO₃ and a bismuth borate.", "electronic_dielectric_constant": 4.44, "static_dielectric_constant": 20.5, "mean_born_charges_e": {"Hf": 5.01, "La": 4.33, "O": -2.5, "Ti": 4.51}}, "run_times": ["r²SCAN+rVV10 relaxation, perturbation theory with a field and Allen–Feldman sums in our DFT code (99 atoms): 784 s on 16 vCPUs (AMD EPYC)."]}